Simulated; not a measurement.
{"formula": "La3Ru4Sn13", "space_group": "Pm-3n", "property": "Mössbauer parameters", "of": {"nucleus": "119Sn"}, "method": {"name": "r²SCAN", "program": "dft", "known_error": "In our tests its isomer shifts missed 27 measured ones by 0.12 mm/s on average, and its splittings were typically a quarter off, and too large for tin(II)."}, "notes": ["The parameters are for atoms at rest. Velocities are for the γ ray of 23.87 keV. The splitting has the sign of eQVzz, for the excited level's tabulated quadrupole moment Q of −132 mb (Stone, IAEA, INDC(NDS)-0833, 2021). A site's number counts its element's sites in the structure's order.", "The isomer shift is against CaSnO₃ or SnO₂, from the density at the nucleus by a straight line that is fitted to the measured shifts of 27 sites. How well it ranks similar crystals hasn't been tested.", "Spin–orbit coupling is left out, which can move the gradients at and beside Sn. In our tests it moved some heavy elements' by next to nothing, and Bi's in Bi₂Se₃ by over half."], "structure": {"cell": {"a": 9.832}, "sites": [["La", "6c", 0.25, 0, 0.5], ["Ru", "8e", 0.25, 0.25, 0.25], ["Sn", "2a", 0, 0, 0], ["Sn", "24k", 0, 0.1546, 0.2987]], "relaxed_in": "r²SCAN", "starting_structure": "a calculated one from the Materials Project"}, "values": {"sites": {"Sn1": {"isomer_shift_mm_per_s": 2.65, "quadrupole_splitting_mm_per_s": 0}, "Sn2": {"isomer_shift_mm_per_s": 2.11, "quadrupole_splitting_mm_per_s": -2.51, "Vzz_1e21_V_per_m2": 28.0, "asymmetry": 0.71, "Vzz_axis": "at 88° to its shortest bond (to Ru)"}}, "mean_isomer_shift_mm_per_s": 2.15}, "ground_state": {"method": "r²SCAN", "program": "dft", "energy_above_hull_meV_per_atom": 0, "magnetic_order": "none"}, "notes_on_the_results": {"notes": ["By Löwdin's projections, Sn1's valence shell holds 1.62 s and 2.37 p electrons; Sn2's valence shell holds 1.43 s and 2.56 p electrons, of which the p orbital along the axis of Vzz holds 0.69 electrons, and the two across it 0.93 each on average. These counts move charge from anions to cations, so they compare only between sites with like neighbours, and to about 0.03 electron. In our tests such counts followed large changes of a gradient, but not always those of about 10%. In a few test crystals an s electron was worth about +3.6 mm/s of shift, and a p electron −0.4."]}, "run_times": {"this_property": ["r²SCAN single point with electric field gradients, 2 runs (40 atoms): 23 s (54 k-points) and 27 s (108 k-points) on 16 vCPUs (AMD EPYC).", "r²SCAN single point (40 atoms, 5×5×5 k-mesh): 47 s on 16 vCPUs (AMD EPYC).", "Together these used 26 vCPU-minutes."]}}